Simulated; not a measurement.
{"formula": "Sn", "space_group": "Pm-3m", "property": "Bader charges", "method": {"name": "r²SCAN, with Bader's analysis of the density", "program": "our DFT code", "known_error": "In our tests on over 100 crystals, our DFT code's and VASP's mean charges of an element differed by 0.01 e in the median, and by about 0.3 e at most, in perchlorates, where our DFT code's match a calculation with all the electrons."}, "notes": ["A Bader charge is not an oxidation state: in a salt it's usually smaller, and in an alloy it also counts how the atoms share the space.", "Our own script averages the atoms' charges, and gives any maximum of the density on a bond between two like atoms of a non-metal or metalloid to those atoms.", "Electrons between the atoms, as in an electride, count as an atom's unless the density has a maximum there.", "The values leave out spin–orbit coupling.", "The remaining notes are on the crystal's structure and ground state.", "r²SCAN puts grey tin, the reference for Sn, about 0.1 eV per atom too far below white tin, the metal (against the real difference in Mehl et al., arXiv:2010.07168). So a metal's formation energy can be about 0.1 eV too high for each Sn atom, as our fit to measured intermetallics also finds, with a wide scatter. That changes its energy above the hull only where elemental Sn is a competing phase."], "caution": "The crystal's structure or ground state is in some doubt; see the notes after the results.", "structure": {"cell": {"a": 3.056}, "sites": [["Sn", "1a", 0, 0, 0]], "relaxed_in": "r²SCAN", "starting_structure": "a calculated one from the Alexandria database"}, "values": {"mean_charges_e": {"Sn": 0.0}, "mean_basin_volumes_Å3": {"Sn": 28.5}}, "ground_state": {"method": "r²SCAN", "program": "our DFT code", "energy_above_hull_meV_per_atom": 142, "magnetic_order": "none"}, "notes_on_the_results": {"notes": ["The remaining notes are on the crystal's structure and ground state.", "The crystal's relaxation began in space group Pa-3 with 8 atoms in the primitive cell, and ended within 0.03 Å of the higher symmetry of space group Pm-3m.", "Another structure of this formula, a measured one (COD 9008568) in space group Fd-3m, lies 142 meV per atom below the crystal."]}, "run_times": {"this_property": ["Our DFT code, r²SCAN single point with Bader charges (1 atom, 6,750 k-points): 4 s on 4 vCPUs (Intel Xeon)."]}}